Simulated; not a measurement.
{"formula": "Ag8GaAl4", "space_group": "Amm2", "property": "orbital make-up of the electronic states", "method": {"name": "r²SCAN, with Löwdin's projections of the states", "program": "our DFT code", "known_error": "In our tests on 61 crystals, our DFT code and VASP agreed within 0.05 eV on a centre and 1 point on a share nine times in ten, but another choice of orbitals often changes a share by 10 to 60% of itself, and typically moves a centre by 0.1 eV, or by 0.3 for an early metal's d and 0.7 for a metal's p."}, "notes": ["Our DFT code projects the states on free atoms' orbitals, made orthogonal by Löwdin's method, and our own script averages over energy, so counts and shares are approximate.", "A shell's centre is the mean energy of the middle 80% of its filled states, over all its element's atoms, and its marks are the means around their 10% and 90% points. Its count includes its share of the bonds, so a formally empty shell has one too.", "Energies are from the Fermi level, and states are counted down to −12 eV, or −17 for Ga 4s, Ga 4p and Al 3p. A shell may have gaps between its marks, so its centre is a mean and needn't be a level. Weight in a distant band can pull a mark far out, and the centre too.", "Densities of states are of both spins, and are converged to about 5%, except beside narrow peaks and in dips. Those at the Fermi level are averaged over about 0.1 eV, so beside a steep edge they take in its tail.", "The rest of the states lies in shells that aren't named, such as most elements' outer s, or in no orbital, as between the atoms. Most metals' empty p shells aren't projected on, so their neighbours' counts and shares take in part of that weight."], "structure": {"cell": {"a": 2.956, "b": 4.612, "c": 31.854}, "sites": [["Ag", "2a", 0, 0, 0], ["Ag", "2a", 0, 0, 0.1449], ["Ag", "2a", 0, 0, 0.2936], ["Ag", "2a", 0, 0, 0.6953], ["Ag", "2b", 0.5, 0, 0.3709], ["Ag", "2b", 0.5, 0, 0.5247], ["Ag", "2b", 0.5, 0, 0.7724], ["Ag", "2b", 0.5, 0, 0.9233], ["Ga", "2a", 0, 0, 0.6017], ["Al", "2a", 0, 0, 0.4475], ["Al", "2a", 0, 0, 0.8474], ["Al", "2b", 0.5, 0, 0.0728], ["Al", "2b", 0.5, 0, 0.2189]], "relaxed_in": "r²SCAN", "starting_structure": "a calculated one from the Alexandria database"}, "values": {"filled_shells": {"Ag 4d": {"electrons_per_atom": 9.8, "centre_eV": -5.43, "lower_mark_eV": -6.7, "upper_mark_eV": -4.0}, "Ga 4s": {"electrons_per_atom": 1.3, "centre_eV": -5.82, "lower_mark_eV": -9.8, "upper_mark_eV": -1.0}, "Ga 4p": {"electrons_per_atom": 2.2, "centre_eV": -3.89, "lower_mark_eV": -8.2, "upper_mark_eV": -0.8}, "Al 3p": {"electrons_per_atom": 2.5, "centre_eV": -3.74, "lower_mark_eV": -7.5, "upper_mark_eV": -0.6}}, "states_at_the_fermi_level_per_eV_per_atom": 0.26, "mean_states_per_eV_per_atom_in_ranges_from_the_fermi_level": {"−1.5 to 0 eV": 0.3, "−0.3 to 0 eV": 0.27, "0 to 0.3 eV": 0.26, "0 to 1.5 eV": 0.22}, "shares_at_the_fermi_level_percent": {"Al 3p": 44, "Ag 4d": 12, "Ga 4p": 9, "Ga 4s": 3, "the rest": 32}, "states_at_the_fermi_level_per_eV_per_atom_of_its_element": {"Ag 4d": 0.051, "Ga 4s": 0.097, "Ga 4p": 0.29, "Al 3p": 0.38}}, "ground_state": {"method": "r²SCAN", "program": "our DFT code", "energy_above_hull_meV_per_atom": 21, "magnetic_order": "none"}, "notes_on_the_results": {"notes": ["Within 1.5 eV of the Fermi level the density of states, per eV and atom and averaged over about 0.1 eV, is highest (0.34) at −1.40 eV. Within 1.5 eV of the Fermi level it is lowest (0.18) at +0.95 eV."]}, "run_times": {"this_property": ["Our DFT code, r²SCAN single point with density of states (13 atoms, 768 k-points, 4,950-point k-mesh for the density of states): 2.7 min on 16 vCPUs (AMD EPYC)."]}}